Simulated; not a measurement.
{"material": "amorphous SiO₂/largely crystalline HfO₂ with an oxide layer of 50% Ce and 50% Li", "family": "dipole layers between amorphous silica and largely crystalline hafnia", "design": {"dopant": "Li", "codopant": "Ce", "share": 50}, "added_cations_1e14_per_cm2": {"Ce": 3.63, "Li": 3.63}, "method": "Learned potentials made this structure. NEP89 quenched the two films, and PET-MAD relaxed them, and then, with every mass set to 25 u, melted the middle of the stack at 5000 K, held it at 3200 K for 4.5 ps, cooled it to 1400 K in 9 ps and then to 100 K, and relaxed it. r²SCAN at 500 eV (PAW, Γ point, dipole correction) then relaxed it for up to 12 steps, towards 0.12 eV/Å. Atoms tagged 0 stayed where the potentials put them, and those tagged 2 moved as one body. The undoped stacks' and crystalline oxides' values were calculated beforehand in the DFT code, with the same PAW files. A threshold shift is the vacuum step of a blank, which is the same stack with a layer of HfO₂, less this stack's.", "check_against_measurements": "This method missed its check: for six elements, differences between mean shifts were 0.32 V off, where 0.25 was allowed and predicting no change gives 0.44. That supports a large change's direction, and not its size. The other quantities are unchecked. No measured shift was compared for Ce. No measured shift was compared for Li.", "limits": "There is no silicon channel, gate metal or fixed charge, and the layer was put at the interface by hand. The potentials have no explicit long-range electrostatics. PET-MAD's energies favour large dipoles more than r²SCAN's do, so it probably exaggerates differences between layers. The slab's free faces can set its gap. The melt's height is fixed by an assumed volume for each oxide, which the added thickness mostly repeats.", "note": "This is one small glass. Its step scatters from glass to glass by 0.6 to 1.2 V, depending on the layer, so only the mean of many is a prediction. A state's shares are as the DFT code divides it among the atoms, and another division would give other shares.", "zero_of_the_shifts": "The blank only adds HfO₂ to HfO₂, which should shift nothing, yet its vacuum step lies 0.26 ± 0.05 V from that of the stack with no layer, for an unknown cause. So the zero of these shifts is unsure by about that much, and those from the blank were mostly more negative than the measured ones.", "threshold_shift_of_all_cells_V": {"mean": -0.729, "standard_error": 0.064, "cells": 121, "mean_from_the_stack_with_no_layer": -0.467}, "r2SCAN": {"vacuum_step_hafnia_less_silica_eV": -0.34, "slab_gap_eV": 1.277, "highest_filled_state_shares": {"O": 0.95, "Si": 0.0, "Hf": 0.05, "Li": 0.0, "Ce": 0.0}, "lowest_empty_state_shares": {"O": 0.04, "Si": 0.0, "Hf": 0.0, "Li": 0.0, "Ce": 0.96}, "threshold_shift_V": -1.588, "largest_force_left_eV_per_angstrom": 0.499, "dopants": {"Ce": {"effective_coordination_number": 5.0, "oxygen_bond_angstrom": 2.218, "share_of_its_oxygens_on_Si": 0.35, "share_of_its_oxygens_on_Hf": 0.59}, "Li": {"effective_coordination_number": 3.09, "oxygen_bond_angstrom": 1.933, "share_of_its_oxygens_on_Si": 0.33, "share_of_its_oxygens_on_Hf": 0.67}}, "Si_O_Si_bridges": 42, "oxygens_on_one_Si": 12, "O_O_bonds": 0}, "structure_from_the_learned_potentials": {"cell_angstrom": [10.5, 10.5, 28.0], "elements": "O O O O Si O O Si Si Si O O Si O O O O Si Si O O O O O Si Si O Si O O O O O Si Si Si O Si Si Si Si O O O O O O Si O O O O O O O O O O Si Si Si O O Si O O Si O O O Si O O O O O Hf O O Hf O O O O Hf O O O O O O O Hf O Hf O Hf O O Hf O O Hf Hf Hf Hf O Hf Hf O O Hf O O Hf O O O O O O Hf Hf O Hf O O O O O Hf Hf Hf O O Hf O Hf O O Hf O O O O O Li O Li Ce Li O Li O O Ce O Ce Ce O O O", "tags": "101101000001100010010001011001010111111110001101100101011110111010010001211112222122122111112211122211121112211212122121211121121212222212211222111111111111111111", "positions_angstrom": [[0.365, 10.088, 12.459], [8.428, 9.501, 7.184], [1.374, 2.432, 9.234], [10.175, 8.149, 15.562], [6.46, 1.243, 5.708], [8.747, 4.556, 11.815], [7.334, 5.438, 5.425], [0.918, 10.482, 6.222], [5.293, 10.36, 7.952], [8.407, 6.592, 5.883], [3.147, 2.494, 5.791], [4.904, 4.53, 15.151], [6.507, 7.966, 10.821], [2.041, 4.934, 5.761], [6.105, 4.55, 7.674], [6.341, 0.931, 7.3], [5.212, 0.151, 9.543], [0.314, 2.493, 8.035], [7.405, 8.448, 7.88], [1.729, 9.721, 10.015], [0.814, 1.424, 6.944], [8.409, 8.034, 5.053], [5.873, 8.886, 7.491], [4.516, 5.076, 9.941], [0.693, 5.272, 6.629], [6.07, 9.055, 13.696], [6.15, 8.997, 12.037], [3.574, 0.929, 5.836], [9.287, 2.164, 8.428], [5.299, 2.732, 9.491], [3.861, 0.274, 7.312], [2.582, 0.975, 11.52], [2.281, 0.068, 5.324], [0.458, 9.351, 9.047], [6.506, 1.27, 13.248], [5.708, 4.093, 13.829], [5.718, 1.496, 11.824], [0.898, 6.416, 9.423], [9.13, 1.389, 9.819], [8.06, 5.788, 12.608], [1.773, 10.071, 11.66], [7.872, 6.982, 7.375], [10.147, 10.115, 5.273], [5.003, 0.852, 5.038], [8.027, 0.788, 13.151], [0.051, 7.826, 9.47], [0.218, 3.897, 7.294], [5.985, 1.437, 10.231], [1.793, 6.445, 14.355], [9.927, 5.966, 5.858], [1.153, 6.205, 7.856], [5.04, 7.551, 10.213], [7.592, 0.254, 5.047], [2.395, 6.694, 10.016], [3.555, 4.084, 7.801], [7.552, 1.198, 10.058], [7.36, 6.775, 11.512], [2.699, 2.421, 13.954], [10.156, 3.993, 11.236], [6.264, 4.364, 6.043], [3.903, 6.446, 10.536], [9.829, 10.42, 9.567], [0.135, 5.154, 10.121], [4.898, 4.13, 8.715], [9.733, 2.433, 10.91], [6.743, 2.852, 5.593], [3.355, 4.049, 6.176], [0.88, 3.901, 12.295], [0.94, 9.397, 7.426], [4.732, 4.597, 5.487], [8.635, 9.6, 5.575], [7.371, 8.489, 9.526], [4.55, 9.606, 21.147], [5.871, 0.737, 18.749], [6.487, 2.649, 14.15], [3.765, 6.24, 12.125], [9.71, 4.326, 17.669], [7.318, 0.86, 22.907], [2.021, 9.605, 20.941], [0.778, 2.607, 22.529], [7.318, 7.862, 22.918], [7.542, 8.741, 14.24], [7.318, 4.355, 22.913], [4.875, 4.361, 22.955], [0.007, 6.202, 15.048], [4.875, 7.855, 22.958], [4.554, 2.609, 21.142], [2.657, 8.942, 12.428], [2.972, 0.868, 19.252], [5.686, 5.835, 17.723], [3.224, 6.376, 17.16], [4.514, 2.774, 17.804], [6.023, 2.607, 22.535], [9.797, 9.606, 21.15], [3.223, 7.458, 13.511], [4.914, 8.1, 14.32], [4.236, 4.585, 16.981], [4.876, 0.859, 22.958], [7.27, 6.115, 20.958], [6.022, 9.606, 22.539], [8.346, 4.462, 19.269], [0.37, 9.965, 17.849], [9.44, 0.912, 17.445], [0.773, 6.107, 22.531], [2.23, 2.767, 18.599], [2.012, 9.513, 18.834], [0.393, 2.344, 17.744], [3.435, 7.857, 21.426], [6.018, 6.108, 22.539], [3.29, 4.475, 19.262], [0.716, 4.401, 19.043], [8.682, 7.859, 21.44], [10.064, 4.208, 15.547], [7.268, 9.608, 20.954], [7.302, 6.233, 18.85], [4.552, 6.109, 21.139], [10.131, 4.361, 22.96], [9.208, 6.454, 13.526], [2.072, 7.86, 22.905], [9.947, 1.007, 15.399], [9.798, 6.11, 21.146], [1.862, 6.052, 18.723], [7.083, 9.651, 18.781], [2.288, 3.942, 16.827], [3.438, 4.358, 21.424], [5.649, 0.122, 14.076], [0.46, 6.148, 17.128], [2.025, 2.61, 20.941], [3.291, 7.809, 19.339], [2.072, 4.354, 22.898], [4.614, 7.764, 17.773], [3.44, 0.857, 21.424], [8.686, 4.359, 21.438], [10.132, 0.858, 22.958], [9.801, 2.611, 21.146], [0.777, 9.605, 22.531], [8.534, 7.913, 19.272], [8.689, 0.858, 21.435], [2.072, 0.855, 22.895], [8.559, 6.207, 17.294], [9.825, 8.018, 17.601], [2.022, 6.114, 20.945], [10.129, 7.855, 22.962], [7.274, 2.613, 20.952], [0.802, 7.795, 18.996], [5.791, 9.282, 17.081], [8.399, 2.896, 15.276], [2.566, 1.365, 16.689], [5.384, 2.366, 19.438], [1.264, 2.523, 15.407], [7.789, 2.547, 19.057], [8.54, 0.748, 19.29], [2.482, 0.995, 9.447], [8.413, 2.701, 17.205], [3.254, 9.287, 17.282], [4.54, 0.628, 17.024], [6.876, 5.177, 13.542], [2.864, 3.045, 11.982], [9.384, 9.794, 14.06], [6.026, 7.899, 19.2], [4.72, 3.843, 12.601], [8.416, 9.609, 17.203]]}, "structure_after_r2SCAN": {"cell_angstrom": [10.5, 10.5, 28.0], "elements": "O O O O Si O O Si Si Si O O Si O O O O Si Si O O O O O Si Si O Si O O O O O Si Si Si O Si Si Si Si O O O O O O Si O O O O O O O O O O Si Si Si O O Si O O Si O O O Si O O O O O Hf O O Hf O O O O Hf O O O O O O O Hf O Hf O Hf O O Hf O O Hf Hf Hf Hf O Hf Hf O O Hf O O Hf O O O O O O Hf Hf O Hf O O O O O Hf Hf Hf O O Hf O Hf O O Hf O O O O O Li O Li Ce Li O Li O O Ce O Ce Ce O O O", "tags": "101101000001100010010001011001010111111110001101100101011110111010010001211112222122122111112211122211121112211212122121211121121212222212211222111111111111111111", "positions_angstrom": [[0.481, 10.352, 12.301], [8.428, 9.501, 7.184], [1.383, 2.429, 9.228], [10.423, 8.896, 14.994], [6.46, 1.243, 5.708], [8.91, 4.579, 11.833], [7.334, 5.438, 5.425], [0.918, 10.482, 6.222], [5.293, 10.36, 7.952], [8.407, 6.592, 5.883], [3.147, 2.494, 5.791], [4.704, 5.222, 14.525], [6.459, 7.912, 10.736], [2.041, 4.934, 5.761], [6.105, 4.55, 7.674], [6.341, 0.931, 7.3], [5.232, 0.148, 9.537], [0.314, 2.493, 8.035], [7.405, 8.448, 7.88], [1.785, 9.699, 9.998], [0.814, 1.424, 6.944], [8.409, 8.034, 5.053], [5.873, 8.886, 7.491], [4.449, 5.121, 9.883], [0.693, 5.272, 6.629], [6.175, 9.25, 13.629], [6.154, 8.897, 11.999], [3.574, 0.929, 5.836], [9.287, 2.164, 8.428], [5.273, 2.722, 9.432], [3.861, 0.274, 7.312], [2.807, 0.977, 11.365], [2.281, 0.068, 5.324], [0.488, 9.336, 9.06], [6.312, 1.562, 13.18], [5.635, 4.376, 13.536], [5.598, 1.646, 11.71], [0.917, 6.411, 9.426], [9.15, 1.377, 9.811], [8.077, 5.83, 12.416], [1.93, 10.127, 11.629], [7.872, 6.982, 7.375], [10.147, 10.115, 5.273], [5.003, 0.852, 5.038], [7.898, 1.43, 13.088], [0.066, 7.816, 9.481], [0.218, 3.897, 7.294], [5.998, 1.448, 10.173], [1.655, 6.638, 13.875], [9.927, 5.966, 5.858], [1.153, 6.205, 7.856], [5.011, 7.615, 10.028], [7.592, 0.254, 5.047], [2.384, 6.706, 10.062], [3.555, 4.084, 7.801], [7.563, 1.188, 10.063], [7.137, 6.536, 11.29], [3.125, 2.796, 13.592], [10.271, 3.952, 11.216], [6.264, 4.364, 6.043], [3.92, 6.522, 10.512], [9.853, 10.414, 9.554], [0.222, 5.111, 10.107], [4.898, 4.13, 8.715], [9.757, 2.414, 10.904], [6.743, 2.852, 5.593], [3.355, 4.049, 6.176], [1.006, 3.797, 12.26], [0.94, 9.397, 7.426], [4.732, 4.597, 5.487], [8.635, 9.6, 5.575], [7.399, 8.49, 9.521], [4.719, 10.469, 20.474], [6.07, 1.637, 18.04], [5.94, 2.842, 14.18], [3.958, 6.506, 12.115], [9.912, 5.081, 17.182], [7.488, 1.723, 22.234], [2.19, 10.467, 20.268], [0.948, 3.47, 21.856], [7.487, 8.725, 22.245], [7.717, 9.212, 14.029], [7.487, 5.218, 22.24], [5.044, 5.223, 22.282], [-0.104, 6.88, 14.597], [5.044, 8.717, 22.285], [4.723, 3.472, 20.469], [2.752, 9.032, 12.517], [3.184, 1.699, 18.628], [5.84, 6.657, 17.029], [3.322, 7.252, 16.332], [4.628, 3.602, 17.174], [6.193, 3.47, 21.863], [9.966, 10.469, 20.477], [3.363, 7.55, 13.63], [5.117, 8.324, 14.477], [4.337, 5.434, 16.467], [5.046, 1.722, 22.285], [7.439, 6.978, 20.285], [6.191, 10.469, 21.866], [8.487, 5.335, 18.614], [0.557, 10.801, 17.244], [9.632, 1.783, 16.864], [0.942, 6.97, 21.859], [2.384, 3.58, 18.001], [2.244, 10.366, 18.161], [0.503, 3.215, 17.266], [3.604, 8.72, 20.754], [6.187, 6.971, 21.866], [3.496, 5.371, 18.568], [0.925, 5.253, 18.527], [8.852, 8.721, 20.767], [10.126, 4.916, 15.079], [7.437, 10.471, 20.281], [7.458, 7.103, 18.139], [4.722, 6.972, 20.466], [10.3, 5.224, 22.287], [9.08, 6.856, 13.102], [2.241, 8.723, 22.232], [10.21, 1.879, 14.843], [9.968, 6.973, 20.473], [2.034, 6.917, 18.09], [7.232, 10.532, 18.086], [2.369, 4.791, 16.256], [3.608, 5.221, 20.751], [5.567, 0.275, 13.832], [0.555, 6.926, 16.629], [2.194, 3.472, 20.268], [3.506, 8.641, 18.594], [2.241, 5.217, 22.225], [4.808, 8.637, 16.906], [3.609, 1.72, 20.751], [8.855, 5.222, 20.766], [10.301, 1.721, 22.285], [9.97, 3.474, 20.473], [0.946, 10.467, 21.858], [8.701, 8.773, 18.604], [8.858, 1.721, 20.763], [2.241, 1.718, 22.222], [8.69, 7.102, 16.56], [10.028, 8.877, 17.036], [2.191, 6.976, 20.272], [10.298, 8.718, 22.289], [7.443, 3.476, 20.279], [1.009, 8.662, 18.387], [5.994, 10.218, 16.402], [8.516, 3.853, 14.763], [2.599, 2.247, 16.208], [5.487, 3.18, 18.777], [1.431, 3.398, 14.79], [7.831, 3.32, 18.387], [8.701, 1.566, 18.644], [2.485, 0.95, 9.346], [8.531, 3.498, 16.635], [3.44, 10.168, 16.554], [4.692, 1.532, 16.277], [7.121, 5.093, 13.544], [3.129, 3.086, 11.607], [9.44, 10.522, 13.849], [6.198, 8.756, 18.407], [5.003, 4.092, 12.113], [8.638, 10.481, 16.474]]}, "run_times": ["melt and quench of 2 cells with the learned potential PET-MAD, 64 runs (162 atoms): 2,129 to 5,358 s each on 4 vCPUs (AMD EPYC, Intel Xeon).", "r²SCAN relaxation, 128 runs (162 atoms): 332 to 5,263 s each on 16 vCPUs (AMD EPYC, Intel Xeon).", "HSE06 single point, 4 runs (162 atoms): 456 to 1,578 s each on 16 vCPUs (AMD EPYC, Intel Xeon)."]}